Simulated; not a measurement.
{"formula": "LaZn2Ge", "space_group": "P4/mmm", "property": "orbital make-up of the electronic states", "method": {"name": "r²SCAN, with Löwdin's projections of the states", "program": "our DFT code", "known_error": "In our tests on 61 crystals, our DFT code and VASP agreed within 0.05 eV on a centre and 1 point on a share nine times in ten, but another choice of orbitals often changes a share by 10 to 60% of itself, and typically moves a centre by 0.1 eV, or by 0.3 for an early metal's d and 0.7 for a metal's p."}, "notes": ["Our DFT code projects the states on free atoms' orbitals, made orthogonal by Löwdin's method, and our own script averages over energy, so counts and shares are approximate.", "A shell's centre is the mean energy of the middle 80% of its filled states, over all its element's atoms, and its marks are the means around their 10% and 90% points. Its count includes its share of the bonds, so a formally empty shell has one too.", "In our tests against measurement (in arXiv:1505.05245 and arXiv:2007.11150), r²SCAN put the d states of Zn and Cd 1.6 to 3.2 eV too high.", "Energies are from the Fermi level, and states are counted down to −12 eV, or −17 for La 5d, Zn 3d, Ge 4s and Ge 4p. A shell may have gaps between its marks, so its centre is a mean and needn't be a level. Weight in a distant band can pull a mark far out, and the centre too.", "Densities of states are of both spins, and are converged to about 5%, except beside narrow peaks and in dips. Those at the Fermi level are averaged over about 0.1 eV, so beside a steep edge they take in its tail.", "The rest of the states lies in shells that aren't named, such as most elements' outer s, or in no orbital, as between the atoms. Most metals' empty p shells aren't projected on, so their neighbours' counts and shares take in part of that weight.", "The d shell of La is wide enough to take in part of the neighbours' states, so its weight in the filled states and at the Fermi level can be too high.", "The f shell of La is empty in the free atom, so its count is mixed in from other states, and its weight in the filled states and at the Fermi level depends much on the projection."], "values": {"filled_shells": {"La 5d": {"electrons_per_atom": 2.9, "centre_eV": -2.22, "lower_mark_eV": -6.7, "upper_mark_eV": -0.5}, "La 4f": {"electrons_per_atom": 0.1, "centre_eV": -1.52, "lower_mark_eV": -5.7, "upper_mark_eV": -0.2}, "Zn 3d": {"electrons_per_atom": 10.0, "centre_eV": -7.24, "lower_mark_eV": -7.4, "upper_mark_eV": -7.0}, "Ge 4s": {"electrons_per_atom": 1.6, "centre_eV": -7.96, "lower_mark_eV": -9.2, "upper_mark_eV": -4.7}, "Ge 4p": {"electrons_per_atom": 3.1, "centre_eV": -2.16, "lower_mark_eV": -6.5, "upper_mark_eV": -0.7}}, "states_at_the_fermi_level_per_eV_per_atom": 0.39, "mean_states_per_eV_per_atom_in_ranges_from_the_fermi_level": {"−1.5 to 0 eV": 0.58, "−0.3 to 0 eV": 0.38, "0 to 0.3 eV": 0.53, "0 to 1.5 eV": 0.47}, "shares_at_the_fermi_level_percent": {"La 5d": 40, "Ge 4p": 20, "La 4f": 6, "Ge 4s": 1, "Zn 3d": 1, "the rest": 32}, "states_at_the_fermi_level_per_eV_per_atom_of_its_element": {"La 5d": 0.64, "La 4f": 0.096, "Zn 3d": 0.006, "Ge 4s": 0.021, "Ge 4p": 0.31}}, "structure": {"cell": {"a": 4.333, "c": 4.622}, "sites": [["La", "1a", 0, 0, 0], ["Zn", "2e", 0, 0.5, 0.5], ["Ge", "1c", 0.5, 0.5, 0]], "relaxed_in": "r²SCAN", "starting_structure": "a guess, made by putting other elements into a known structure and scaling its cell"}, "ground_state": {"method": "r²SCAN", "program": "our DFT code", "energy_above_hull_meV_per_atom": 334, "magnetic_order": "none"}, "notes_on_the_results": {"notes": ["Within 1.5 eV of the Fermi level the density of states, per eV and atom and averaged over about 0.1 eV, is highest (1.00) at −1.15 eV. It stays above half of that from −1.83 to −0.83 eV, which reaches beyond those 1.5 eV. Within 1.5 eV of the Fermi level it is lowest (0.37) at +0.55 eV."]}, "run_times": {"this_property": ["Our DFT code, r²SCAN single point with density of states (4 atoms, 8×8×8 k-mesh, 3,150-point k-mesh for the density of states): 19 s on 4 vCPUs (AMD EPYC)."]}}